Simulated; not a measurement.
{"formula": "TiV5Pt2", "space_group": "P-4m2", "property": "magnetic moments under pressure", "method": {"name": "r²SCAN, from cells of slightly less and more volume with the shape and atoms relaxed, at 0 K", "program": "dft", "known_error": "In our tests of r²SCAN on three strongly magnetic metals, the net moment's fall with pressure was within 12% of the measured one in two of them, but three times too small in YFe₂, and in 29 crystals whose d ln m/d ln V was 1 or more, another meta-GGA found no magnetic order in half, and typically differed by a factor of two in the rest."}, "notes": ["The values leave out spin–orbit coupling."], "caution": "Some of these results are doubtful; see the notes after them.", "values": {"log_moment_slope_with_log_volume": null, "hydrostatic_bulk_modulus_GPa": null}, "structure": {"cell": {"a": 4.813, "c": 4.846}, "sites": [["Ti", "1a", 0, 0, 0], ["V", "1d", 0, 0, 0.5], ["V", "4k", 0.2504, 0.5, 0.2552], ["Pt", "2g", 0, 0.5, 0.7541]], "relaxed_in": "r²SCAN", "starting_structure": "a calculated one from the Open Quantum Materials Database"}, "ground_state": {"method": "r²SCAN", "program": "dft", "energy_above_hull_meV_per_atom": 16, "magnetic_order": "antiferromagnetic", "kind_of_order_is_decided_in_this_method": false}, "notes_on_the_results": {"notes": ["Under pressure the cell's shape doesn't follow smoothly, so the numbers that follow may be far off, and don't count as results. With 2% less and more volume (steps of 0.02 in ln V), and the shape and atoms relaxed, in the same magnetic order, the pressure changes by +4.30 and −4.00 GPa, which is a bulk modulus of 208 GPa. Each 1% of volume changes a by 0.24% and c by 0.53%. The moments are lost when squeezed, so no slope is given. From the squeezed cell to the stretched one, the integral of the spin density's size is 0.000, 0.157 and 0.208 μB per atom.", "Its elastic constants didn't settle whether the structure is mechanically stable, and these results are for it with its symmetry kept.", "The remaining notes are on the crystal's structure and ground state.", "The magnetic order is undecided, since the lowest states are too close to rank with confidence. DFT often gives a metal weak moments that the real one lacks, so this one's may not be real."]}, "run_times": {"this_property": ["r²SCAN relaxation in a fixed cell, 9 runs (16 atoms, 400 k-points, spin-polarised): from 29 s (1 step) to 25 min (4 steps) on 16 vCPUs, summing to 49 min."]}}